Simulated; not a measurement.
{"formula": "TlPbFeF6", "space_group": "P3", "property": "effective masses", "method": {"name": "r²SCAN+U without spin–orbit coupling or phonons, as the bare bands' conductivity masses, averaged over each edge's carriers at 300 K", "program": "The DFT code and BoltzTraP2 26.3.1"}, "notes": ["A carrier's mass is the harmonic mean over directions.", "The distance to the next band is the least at one k-point, among the states within 0.1 eV of the edge.", "The masses are averaged over magnetic domains.", "Spin–orbit coupling on its heavy atoms can change the masses markedly.", "The moments are held in their order, which a real crystal may have lost at 300 K. Another order, even of nearly the same energy, can halve or double a heavy mass.", "Values are capped at 50 mₑ. A heavier mass is only rough, and the interpolation's noise can make it far too light.", "These masses can depend strongly on the U, and with the same U two codes differed by a quarter in one of our tests. Real carriers in such a crystal may hop as small polarons, which are left out.", "The remaining notes are on the crystal's structure and ground state.", "In our tests on five chlorides and bromides, the gap in r²SCAN with a U was up to 1.5 eV too narrow. We have tested no fluoride, whose gap may be several eV too narrow.", "r²SCAN+U can choose the wrong magnetic order, or give one to a crystal that really has none."], "caution": "Some of these results are doubtful; see the notes after them.", "structure": {"cell": {"a": 5.814, "c": 4.858}, "sites": [["Tl", "1a", 0, 0, 0], ["Pb", "1b", "1/3", "2/3", 0.4955], ["Fe", "1c", "2/3", "1/3", 0.6406], ["F", "3d", 0.3533, 0.2326, 0.4211], ["F", "3d", 0.4686, 0.0013, 0.8486]], "relaxed_in": "r²SCAN+U (U = 2.5 eV on Fe)", "starting_structure": "a calculated one from the Alexandria database"}, "values": {"electron_mass_mₑ": "over 50", "electron_masses_by_direction_mₑ": {"in the ab plane": "over 50", "along c": "over 50"}, "electron_density_of_states_mass_mₑ": 27, "effective_density_of_conduction_states_at_300_K_per_cm3": 3.5e+21, "distance_to_the_next_conduction_band_of_its_spin_eV": 0.01, "hole_mass_mₑ": 3.6, "hole_masses_by_direction_mₑ": {"in the ab plane": 3.0, "along c": 6.3}, "hole_density_of_states_mass_mₑ": 4.8, "effective_density_of_valence_states_at_300_K_per_cm3": 2.6e+20, "distance_to_the_next_valence_band_of_its_spin_eV": 0.07}, "ground_state": {"method": "r²SCAN+U", "program": "dft", "energy_above_hull_meV_per_atom": 31, "magnetic_order": "antiferromagnetic"}, "notes_on_the_results": {"notes": ["Electrons: 78 mₑ in the ab plane and 240 along c, with a harmonic mean of 100. Their density-of-states mass, with all bands and valleys, is 27.1 mₑ. At the edge's own wavevector, the next band of its spin lies 0.05 eV higher. Among the states within 0.1 eV of the edge, that vertical distance falls to about 0.01 eV.", "The magnetic cell is twice as large as the crystal's primitive cell. That folds the bands, so the next band can be the same one, brought from another wavevector."], "on_the_method": {"known_error": "We have no test on magnets or on bands as narrow as its electrons' and holes', whose masses depend strongly on the functional and the U, and whose real carriers often hop as small polarons."}}, "run_times": {"this_property": ["r²SCAN+U single point with band energies, 6 runs (18 atoms, 192 k-points, spin-polarised): from 31 s (bands at 1 k-point) to 2.9 min (bands at 320 k-points) on 16 vCPUs (Intel Xeon), summing to 11 min.", "BoltzTraP2, band interpolation and Boltzmann transport (18 atoms, 10 bands, 626 irreducible k-points): 9 s on 4 vCPUs (AMD EPYC).", "Together these used 2.9 vCPU-hours."]}}